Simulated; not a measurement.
{"formula": "MgHfPd2Cu2Al2", "space_group": "P-4m2", "property": "optical response and colour of a metal", "method": {"name": "r²SCAN", "program": "dft", "known_error": "In our tests on 21 metals, its reflectance near 633 nm missed the measured one by 4 percentage points in the median, but by 19 to 28 in copper, TiN and AuAl₂, and in an earlier test by 38 in VN."}, "notes": ["The spectrum is that of independent particles, without local fields or spin–orbit coupling. The free electrons' damping isn't calculated, but taken as 0.1 eV. The transitions between bands are smeared by 0.1 eV, and their lifetimes, which would smooth peaks and dips, are left out.", "A reflectance is a flat surface's at normal incidence, and the colour is that of its mirror reflection in daylight. They and ε are means over polarisations. The film is free-standing and has that mean ε, and the sunlight is AM1.5G. The sphere is far smaller than the wavelength, and a value for a range is a mean over photon energy. The dip is the lowest clear local minimum from 390 to 750 nm, and its place is only rough.", "r²SCAN puts the filled d bands of Cu too high, so any transitions from them begin too low, in a true metal by some tenths of an eV.", "The lowest plasmon is taken as the first energy at which ε₁ rises through zero with an ε₂ under 2, or under 5 if that zero is sharp. The strongest peak of energy loss can lie far higher. Over 8 eV ε₁ often grazes zero, so the plasmon can be many eV wide, and another zero could have counted. Its energy hasn't been tested against measurement."], "values": {"unscreened_plasma_energy_of_free_electrons_eV": 4.73, "least_unscreened_plasma_energy_over_polarisations_eV": 4.45, "polarisation_of_plasmon_and_onset": "none, as they are those of the mean ε", "lowest_plasmon_eV": 14.73, "interband_onset_eV": null, "reflectance_percent": {"450 nm": 45, "550 nm": 54, "633 nm": 57, "650 nm": 57}, "permittivity_at_633_nm": {"ε1": -4.9, "ε2": 16}, "dip_in_reflectance": {"wavelength_nm": 410, "reflectance_percent": 39}, "interband_ε2": {"0.5 eV": 75, "0.75 eV": 45, "1 eV": 22, "1.25 eV": 22, "1.5 eV": 26, "2 eV": 15, "3 eV": 10, "5 eV": 8.8}, "plasmonic_quality_−ε1/ε2_at_633_nm": 0.31, "colour_CIELAB": {"L*": 78, "a*": 0, "b*": 10, "C*": 10}, "sunlight_absorbed_by_an_opaque_piece_percent": 41, "daylight_through_a_10_nm_film_percent": 33, "width_of_hyperbolic_range_eV": 0.0, "absorption_of_a_small_sphere_in_water_um2_per_um3": {"400 to 700 nm": 20, "700 to 1350 nm": 6.2}, "mean_interband_ε2_from_800_to_2500_nm": 33}, "structure": {"cell": {"a": 4.437, "c": 6.141}, "sites": [["Mg", "1a", 0, 0, 0], ["Hf", "1c", 0.5, 0.5, 0.5], ["Pd", "2g", 0, 0.5, 0.2551], ["Cu", "2g", 0, 0.5, 0.7555], ["Al", "1b", 0.5, 0.5, 0], ["Al", "1d", 0, 0, 0.5]], "relaxed_in": "r²SCAN", "starting_structure": "a calculated one from the Open Quantum Materials Database"}, "ground_state": {"method": "r²SCAN", "program": "dft", "energy_above_hull_meV_per_atom": 81, "magnetic_order": "none"}, "notes_on_the_results": {"notes": ["The free electrons' plasma energy is 4.73 eV (4.9 across c and 4.5 along c). The mean ε₁ first rises through zero at 2.61 eV, but with an ε₂ of 11 that is too damped to count as a plasmon. The lowest zero that is sharp, or has little loss, is the plasmon at 14.73 eV.", "The mean ε₂ of the transitions between bands is already over 1 at 0.3 eV, the lowest energy that is looked at, so no onset is given. A clear window, in which it stays under 1 just above the plasmon, is looked for only where the plasmon lies under 5 eV.", "At 633 nm, by axis, ε is −0.29 + 16i across c and −14 + 17i along c. Depending on the polarisation, it reflects 50% across c and 71% along c, a contrast of 21 points.", "Between 0.5 and 5 eV, a small sphere of it in water absorbs with its most prominent peak at 2.87 eV, where its cross-section for each volume is 29 μm² per μm³ and ε is −1.1 + 5.9i for the polarisation that absorbs most. By 5 eV that cross-section has risen further, to 55. The sphere's plasmon needs ε₁ near −3.5 and a small ε₂.", "From 2.34 eV to 2.92 eV, ε₁ is negative for one polarisation and positive for another, and that is the widest of several such stretches. But to count as hyperbolic it has to be larger in size than ε₂ in both, and no such range is 0.05 eV wide. Within that stretch it comes nearest at 2.72 eV, where ε is 2.0 + 13i across c and −2.8 + 7.2i along c."]}, "run_times": {"this_property": ["r²SCAN single point with independent-particle optics (8 atoms, 490 k-points, 245-point k-mesh for the optics, 113 bands, k·p interpolation between the k-points): 87 s on 4 vCPUs (Intel Xeon)."]}}